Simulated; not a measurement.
{"formula": "C5H5NICl", "space_group": "P-1", "property": "electric field gradients and quadrupole couplings", "method": {"name": "r²SCAN+rVV10", "program": "dft", "known_error": "In our tests on 74 crystals, 83 quadrupole couplings of various elements lay typically 10% from the measured ones, and within 25% four times in five, though small ones can be far off."}, "notes": ["The gradients are for atoms at rest. Vzz is the tensor's principal value of largest size. A coupling is the size of eQVzz/h, for the isotope's tabulated quadrupole moment Q (Stone, IAEA, INDC(NDS)-0833, 2021). A site's number counts its element's sites in the structure's order.", "Spin–orbit coupling is left out, which can move the gradients at and beside I. In our tests it moved some heavy elements' by next to nothing, and Bi's in Bi₂Se₃ by over half.", "Our tests had no ²H, and no ¹⁴N in a molecule. Where water or a CH₃, NH₃ or NH₄ group turns, a measured coupling is an average, and can be far smaller.", "The remaining notes are on the crystal's structure and ground state.", "With spin–orbit coupling a gap in r²SCAN+rVV10 is usually too narrow, so it needn't be nearer the real one than the gap without."], "caution": "The crystal's structure or ground state is in some doubt; see the notes after the results.", "structure": {"cell": {"a": 4.967, "b": 8.098, "c": 9.092, "alpha": 82.97, "beta": 75.41, "gamma": 88.39}, "sites": [["C", "2i", 0.0141, 0.1457, 0.2145], ["C", "2i", 0.0115, 0.4676, 0.285], ["C", "2i", 0.1371, 0.5708, 0.8169], ["C", "2i", 0.1315, 0.7327, 0.8539], ["C", "2i", 0.157, 0.3439, 0.3497], ["H", "2i", 0.0269, 0.0169, 0.1932], ["H", "2i", 0.0161, 0.5935, 0.3127], ["H", "2i", 0.2558, 0.475, 0.8666], ["H", "2i", 0.2619, 0.0944, 0.3596], ["H", "2i", 0.2791, 0.3617, 0.43], ["N", "2i", 0.1512, 0.1889, 0.3132], ["I", "2i", 0.4833, 0.8126, 0.3435], ["Cl", "2i", 0.2948, 0.7817, 0.9891]], "relaxed_in": "r²SCAN+rVV10", "starting_structure": "a measured one from the Crystallography Open Database"}, "values": {"sites": {"C1": {"Vzz_1e21_V_per_m2": -3.2, "asymmetry": 0.75}, "C2": {"Vzz_1e21_V_per_m2": 3.44, "asymmetry": 0.29}, "C3": {"Vzz_1e21_V_per_m2": 3.83, "asymmetry": 0.2}, "C4": {"Vzz_1e21_V_per_m2": -3.04, "asymmetry": 0.41}, "C5": {"Vzz_1e21_V_per_m2": -3.6, "asymmetry": 0.69}, "H1": {"Vzz_1e21_V_per_m2": 2.73, "asymmetry": 0.09, "isotope": "2H", "quadrupole_coupling_size_MHz": 0.189, "highest_NQR_line_MHz": 0.146}, "H2": {"Vzz_1e21_V_per_m2": 2.75, "asymmetry": 0.05, "isotope": "2H", "quadrupole_coupling_size_MHz": 0.19, "highest_NQR_line_MHz": 0.145}, "H3": {"Vzz_1e21_V_per_m2": 2.77, "asymmetry": 0.03, "isotope": "2H", "quadrupole_coupling_size_MHz": 0.191, "highest_NQR_line_MHz": 0.145}, "H4": {"Vzz_1e21_V_per_m2": 2.63, "asymmetry": 0.13, "isotope": "2H", "quadrupole_coupling_size_MHz": 0.182, "highest_NQR_line_MHz": 0.142}, "H5": {"Vzz_1e21_V_per_m2": 2.66, "asymmetry": 0.07, "isotope": "2H", "quadrupole_coupling_size_MHz": 0.184, "highest_NQR_line_MHz": 0.141}, "N": {"Vzz_1e21_V_per_m2": 1.86, "asymmetry": 0.12, "isotope": "14N", "quadrupole_coupling_size_MHz": 0.921, "highest_NQR_line_MHz": 0.719}, "I": {"Vzz_1e21_V_per_m2": 5.23, "asymmetry": 0.21, "isotope": "127I", "quadrupole_coupling_size_MHz": 87.0, "highest_NQR_line_MHz": 25.9}, "Cl": {"Vzz_1e21_V_per_m2": 37.1, "asymmetry": 0.12, "Vzz_axis": "towards a neighbouring C", "isotope": "35Cl", "quadrupole_coupling_size_MHz": 73.3, "highest_NQR_line_MHz": 36.7}}}, "ground_state": {"method": "r²SCAN+rVV10", "program": "dft", "energy_above_hull_meV_per_atom": 252, "magnetic_order": "none"}, "notes_on_the_results": {"notes": ["By Löwdin's projections, Cl's p orbital along the axis of Vzz holds 1.24 electrons, and the two across it 1.93 each on average. These counts move charge from anions to cations, so they compare only between sites with like neighbours, and to about 0.03 electron. In our tests such counts followed large changes of a gradient, but not always those of about 10%.", "The remaining notes are on the crystal's structure and ground state.", "Its volume ends 6% smaller than in the measured structure from which it began. The calculation leaves out thermal and zero-point expansion.", "Another structure of this formula, in space group P-1 too, made of separate C₅H₅NCl and I groups whose atoms are bonded differently, lies 8 meV per atom below the crystal.", "In our tests on crystals of molecules, so narrow a gap in r²SCAN+rVV10 was typically 25 to 40% narrower than HSE06's, which may itself be too narrow."]}, "run_times": {"this_property": ["r²SCAN+rVV10 single point with electric field gradients (26 atoms, 128 k-points): 18 s on 16 vCPUs (Intel Xeon).", "r²SCAN+rVV10 single point (26 atoms, 128 k-points): 11 s on 16 vCPUs (AMD EPYC).", "Together these used 7.7 vCPU-minutes."]}}